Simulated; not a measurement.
{"formula": "DySe2", "space_group": "P4/nmm", "property": "electron–phonon coupling and superconductivity", "method": {"name": "An attempt at harmonic phonons and their coupling to the electrons by linear response in r²SCAN, without spin–orbit coupling", "program": "our DFT code", "known_error": "In our tests, several metals that have been made had an imaginary phonon in PBEsol, and of the 48 that didn't, three had one in r²SCAN."}, "notes": ["The remaining notes are on the crystal's structure and ground state.", "A real form can lie above another if it is made at high pressure or temperature. DFT can also misrank two forms, as r²SCAN puts rutile above anatase, and hcp Co above bcc.", "Dy is calculated as trivalent, with its 4f electrons held in the core, so their moment and levels are left out. Its PAW file is pslibrary's, regenerated with an added f projector that was set by agreement with VASP."], "structure": {"origin_choice": 2, "cell": {"a": 4.06, "c": 8.275}, "sites": [["Dy", "2c", 0.25, 0.25, 0.2731], ["Se", "2a", 0.75, 0.25, 0], ["Se", "2c", 0.25, 0.25, 0.6306]], "relaxed_in": "r²SCAN", "starting_structure": "a calculated one from the Materials Project"}, "values": {"electron_phonon_coupling_lambda": null, "superconducting_temperature_without_4f_moments_K": null}, "ground_state": {"method": "r²SCAN", "program": "our DFT code", "energy_above_hull_meV_per_atom": 34, "magnetic_order_without_4f_moments": "none"}, "notes_on_the_results": {"notes": ["No value is given. In r²SCAN it has an imaginary harmonic phonon, of 12.9i meV at q = (0.5, 0, 0) in the reciprocal axes of the cell that is given. The crystal may distort, or be held by its atoms' own motion, or the functional may be wrong. Over the two modes of that frequency, Se has 97% of the atoms' mean square displacement. That displacement is 100% in the plane of a and b. Of the mean square motion between Se and its nearest neighbours (Se and Dy), 40% is along the bonds and the rest across them.", "The remaining notes are on the crystal's structure and ground state.", "Another structure of this formula, one built by analogy with a form of PmSe₂, in space group P2_1/c, lies 18 meV per atom below the crystal."]}, "run_times": {"this_property": ["Our DFT code, r²SCAN single point, 2 runs (6 atoms): 10 s (64 k-points) and 26 s (648 k-points) on 4 vCPUs (Intel Xeon).", "Our DFT code, r²SCAN relaxation (6 atoms, 294 k-points, 4 steps): 21 s on 4 vCPUs (Intel Xeon).", "Our DFT code, r²SCAN DFPT electron–phonon coupling with its ground state, Boltzmann resistivity and Eliashberg equations, stopped early after an imaginary phonon (6 atoms, 216 k-points, 8-point q-mesh): 65 s on 16 vCPUs (AMD EPYC).", "Together these used 21 vCPU-minutes."]}}